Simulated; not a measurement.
{"formula": "Sc9Al3N2", "space_group": "P-3m1", "property": "electron–phonon coupling and superconductivity", "method": {"name": "An attempt at harmonic phonons and their coupling to the electrons by linear response in r²SCAN, without spin–orbit coupling, and then at the isotropic Eliashberg equations, with an assumed μ* of 0.13, the conventional value (arXiv:cond-mat/9604124), which we take at the phonons' root mean square energy", "program": "dft", "known_error": "In our tests on 39 superconductors it gave 0.3 to 5.5 times the measured transition temperature, and typically 1.3 times, on 20 its λ was typically 1.5 times the value inferred from experiment, and a few metals that hardly superconduct, or don't, got transitions of up to 12 K."}, "notes": ["The DFT code relaxed the crystal again in r²SCAN, where its volume is the same. Linear response gave its harmonic phonons and their coupling to the electrons, on a mesh that stands for a supercell 13 Å wide. The electrons' smearing of 0.4 eV, with which the phonons were calculated, can hide a weak charge-density wave. For the sums over the Fermi surface, the phonons and their coupling were interpolated onto a much denser mesh.", "Spin fluctuations are left out, and if they are strong here they would lower the transition, or remove it."], "caution": "Some of these results are doubtful; see the notes after them.", "values": {"electron_phonon_coupling_lambda": null, "superconducting_temperature_K": null}, "structure": {"cell": {"a": 6.252, "c": 7.669}, "sites": [["Sc", "3e", 0.5, 0, 0], ["Sc", "6i", 0.1693, 0.8307, 0.3297], ["Al", "1a", 0, 0, 0], ["Al", "2d", "1/3", "2/3", 0.6642], ["N", "2d", "1/3", "2/3", 0.1638]], "relaxed_in": "r²SCAN", "starting_structure": "a calculated one from the Alexandria database"}, "ground_state": {"method": "r²SCAN", "program": "dft", "energy_above_hull_meV_per_atom": 35, "magnetic_order": "ferromagnetic", "kind_of_order_is_decided_in_this_method": false}, "notes_on_the_results": {"notes": ["No value is given. The ground state has moments, which a run in PBEsol didn't keep, and this calculation is of the crystal without them.", "The run's numbers follow all the same. They may be far off.", "Coupling: λ = 0.41, with 0.91 states per eV per atom at r²SCAN's Fermi level. The density of states is averaged over much less than 0.1 eV, and a mean over that range differs from it. The phonons that couple have a logarithmic mean of 25.6 meV and a root mean square of 31.0 meV, so λ⟨ω²⟩ = 389 meV². That product goes inversely as the mass of the atoms that move, so it weighs light atoms most, and compares the strength of scattering only between crystals of like masses. The highest phonon is 61.5 meV.", "Phonons under 25.7 meV give half of λ. By wavevector, the 45% of the zone that couples most strongly gives half. The three lowest of the 42 branches give 8%. By the atoms that move, Sc gives 0.28, Al gives 0.07 and N gives 0.05.", "Transition: the isotropic Eliashberg equations give 0.53 K with an assumed repulsion of μ* = 0.13 at the phonons' root mean square energy, 1.2 K with 0.10 and 0.18 K with 0.16. McMillan's formula gives 0.60 K, and Allen and Dynes's 0.61 K.", "The anisotropic equations, which let the gap vary over the Fermi surface as it can in a clean crystal, and follow the density of states away from the Fermi level, give 0.67 K. At a quarter of that temperature, the middle 90% of the states at the Fermi level have gaps of 0.073 to 0.125 meV, a spread of 54% of their mean. With a transition under 1 K, that spread is unsure, and isn't among the values.", "The coupling makes the electrons 1 + λ = 1.41 times as heavy, and with that their heat capacity over the temperature is γ = 42.22 mJ/(mol K²) per formula unit. The bands alone give a plasma energy of E = 2.4 eV and a Fermi speed of v = 0.21 × 10⁶ m/s, in the mean over directions. Without defects, the London penetration depth is then ħc√(1 + λ)/E = 97 nm. Mitrović's fit gives a superconducting gap of Δ = 0.0806 meV for the isotropic transition, and so a coherence length of ħv/(πΔ(1 + λ)) = 394 nm.", "With an eighth of the points on the mesh for the Fermi surface, λ comes out within 1%, and the transition within 0.1 K. The full mesh's density of states is within 3% of the converged one. The phonons' own mesh wasn't refined. The phonons were calculated directly at none of the wavevectors that would double the primitive cell, so an instability there could be missed.", "The remaining notes are on the crystal's structure and ground state.", "The magnetic order is undecided, since the lowest states are too close to rank with confidence. DFT often gives a metal weak moments that the real one lacks, so this one's may not be real."]}, "run_times": {"this_property": ["r²SCAN single point (14 atoms, 36 k-points): 7 s on 4 vCPUs (AMD EPYC).", "r²SCAN single point (14 atoms, 448 k-points): 7 s on 16 vCPUs (AMD EPYC).", "r²SCAN relaxation (14 atoms, 144 k-points, 4 steps): 8 s on 16 vCPUs (AMD EPYC).", "r²SCAN DFPT electron–phonon coupling with its ground state, Boltzmann resistivity and Eliashberg equations (14 atoms, 243 k-points, 9-point q-mesh, 1,944-point fine k- and q-mesh): 16 min on 60 vCPUs (AMD EPYC).", "Together these used 16 vCPU-hours."]}}